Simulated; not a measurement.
{"formula": "Tl3PbPu2S6", "space_group": "C2/m", "property": "magnetic ground state among collinear orders", "method": {"name": "r²SCAN+rVV10", "program": "dft", "known_error": "On compounds of Ce, Yb and the actinides in our tests, it told rightly whether a magnet has a net moment or is an antiferromagnet in 29 of 41, and gave moments to 30 of 43 that have no magnetic order."}, "notes": ["The moments are spins alone, and a site's is that within a sphere whose radius is about 0.4 of its atom's shortest bond.", "A label such as S1 counts that element's sites, in the structure's order.", "The values with spin–orbit coupling rest on a further run, with no atom moved and the spins started along c. All the others leave it out. A small change in an actinide's spin doesn't show that the coupling matters little.", "The polarisation is averaged over about 0.1 eV.", "A partly filled 5f shell has several states in r²SCAN, and a calculation can end in one that is up to 0.1 eV per atom above the lowest, with another gap and another ranking of the magnetic orders.", "The moments on plutonium are the spins alone, without the orbital moment, which opposes the spin and is usually as large or larger. The real moments on plutonium, and their order, may be quite different, or they may vanish. With five 5f electrons plutonium's real moment is about 1 μB at most, and with six it is zero, so a larger spin here doesn't mean a larger real moment.", "r²SCAN+rVV10 can give a metal moments that are too large, or that the real one lacks, and can choose the wrong order."], "caution": "Some of these results are doubtful; see the notes after them.", "structure": {"cell": {"a": 7.175, "b": 12.303, "c": 7.683, "beta": 107.68}, "sites": [["Tl", "2a", 0, 0, 0], ["Tl", "4g", 0, 0.3404, 0], ["Pb", "2d", 0, 0.5, 0.5], ["Pu", "4h", 0, 0.1672, 0.5], ["S", "4i", 0.21, 0, 0.6987], ["S", "8j", 0.2483, 0.3214, 0.7087]], "relaxed_in": "r²SCAN+rVV10", "starting_structure": "a calculated one from the Alexandria database"}, "values": {"magnetic_order": "ferromagnetic", "kind_of_order_is_decided_in_this_method": false, "net_moment_μB_per_formula_unit": 9.0, "magnetisation_T": 0.32, "site_moments_μB": {"Pu": 4.39, "S1": -0.08, "S2": -0.07}, "spin_polarisation_at_fermi_level_percent": 100, "whole_band_gap_of_the_insulating_spin_eV": 1.93, "with_spin_orbit": {"sizes_of_spin_moments_μB": {"Pu": 4.2}, "net_spin_moment_μB_per_formula_unit": 8.69}, "without_it_on_the_same_k_points": {"sizes_of_spin_moments_μB": {"Pu": 4.39}, "net_spin_moment_μB_per_formula_unit": 9.0}, "list_of_orders_from_another_structure_or_filling": [{"order": "spins opposed in half of the Pu–Pu pairs at 4.10 Å, none at 4.16 Å and none at 7.69 Å", "energy_meV_per_magnetic_atom": -16.4}, {"order": "spins opposed in half of the Pu–Pu pairs at 4.10 Å, none at 4.16 Å and all at 7.69 Å", "energy_meV_per_magnetic_atom": -16.1}, {"order": "spins opposed in half of the Pu–Pu pairs at 4.10 Å, none at 4.16 Å and half at 7.69 Å", "energy_meV_per_magnetic_atom": -13.2}, {"order": "spins opposed in half of the Pu–Pu pairs at 4.10 Å, all at 4.16 Å and half at 7.69 Å", "energy_meV_per_magnetic_atom": -2.1}, {"order": "parallel spins", "energy_meV_per_magnetic_atom": 0}, {"order": "spins opposed in all of the Pu–Pu pairs at 4.10 Å, none at 4.16 Å and none at 7.69 Å", "energy_meV_per_magnetic_atom": 17.8}]}, "ground_state": {"method": "r²SCAN+rVV10", "program": "dft", "energy_above_hull_meV_per_atom": 0}, "notes_on_the_results": {"notes": ["By their coarse meshes of k-points, the list's energies can be several meV off.", "The runs in the list of orders had another structure, spin state or filling of the orbitals than the ground state, so their energies don't measure the coupling of its spins.", "The magnetic order is undecided, since the lowest states are too close to rank with confidence. One of them has opposed spins and no net moment, and the values are for another.", "This is the lowest state found from 12 collinear starts. The list's distances and energies, per Pu, are from rougher runs with fewer k-points, on the structure to which parallel spins first relaxed. With the two compared states relaxed and with the full k-points, the best other state lies 2.4 meV per Pu higher. The list leaves out further states, from −1.4 up.", "Parallel spins gain 25 meV per Pu by a distortion that changes the crystal's symmetry, to which an opposed order led, and the comparison allows for that. Much of that gain may come from another filling of the f orbitals, and not from the atoms' moves.", "A distortion to a lower symmetry shifts atoms by up to 0.03 Å, which is averaged out in the structure that is given.", "It is a half-metal, with its gap in the minority spin. r²SCAN puts the filled 5f levels of plutonium too high and the empty ones too low, which can close a gap, and then makes its magnetic order and spin polarisation unreliable.", "The ground state's bands, in r²SCAN+rVV10, touch or overlap only slightly, and that functional can close a real gap.", "Spin–orbit coupling takes the ground state's density of states at the Fermi level from 0.13 to 0.39 per eV per atom."]}}